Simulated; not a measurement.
{"formula": "SrAlO(BO3)", "space_group": "Pccn", "property": "dielectric response", "method": {"name": "r²SCAN perturbation theory, at 0 K", "program": "dft", "known_error": "In our tests against measurements, in r²SCAN, electronic permittivities of main-group and closed-shell compounds were typically 4% too high (65 crystals), and static ones under 20 were 4% off (85, mostly measured at room temperature)."}, "notes": ["The indices and the reflectance, at normal incidence, hold well below the gap and above the vibrations, and the polarisability is by Clausius and Mossotti's relation. A single permittivity is a mean over directions, and the single index and the reflectance follow from the mean electronic permittivity. The principal indices are listed lowest first, and the birefringence is their spread.", "Tensors have x along a and y in the plane of a and b, and a Born tensor is that of the atom at its site's listed position, with a row for each direction of the field. An element's sites are numbered in the structure's order.", "The listed frequencies are harmonic, at Γ and transverse, with each degenerate set given once. Stability away from Γ wasn't calculated.", "The remaining notes are on the crystal's structure and ground state.", "The gap in r²SCAN is typically 20 to 30% too narrow, by our tests."], "caution": "The crystal's structure or ground state is in some doubt; see the notes after the results.", "structure": {"cell": {"a": 8.894, "b": 14.256, "c": 5.799}, "sites": [["Sr", "8e", 0.081, 0.1508, 0.2102], ["Al", "8e", 0.2091, 0.5712, 0.6282], ["B", "8e", 0.0977, 0.0873, 0.7136], ["O", "8e", 0.0262, 0.5384, 0.7188], ["O", "8e", 0.1164, 0.1801, 0.7629], ["O", "8e", 0.1965, 0.6244, 0.3571], ["O", "8e", 0.2093, 0.0429, 0.5856]], "relaxed_in": "r²SCAN", "starting_structure": "a calculated one from the Materials Project"}, "values": {"static_permittivity": 7.84, "electronic_permittivity": 2.68, "ionic_permittivity": 5.17, "refractive_index": 1.64, "principal_refractive_indices": [1.625, 1.631, 1.653], "birefringence": 0.028, "reflectance_below_the_gap": 0.058, "electronic_polarisability_Å3_per_formula_unit": 7.87, "static_permittivity_tensor": [[7.42, 0, 0], [0, 6.83, 0], [0, 0, 9.28]], "electronic_permittivity_tensor": [[2.73, 0, 0], [0, 2.66, 0], [0, 0, 2.64]], "born_charges_e": [{"site": "Sr", "mean": 2.46, "tensor": [[2.45, 0.13, 0.09], [0.17, 2.62, 0.08], [0.14, 0.02, 2.33]]}, {"site": "Al", "mean": 2.57, "tensor": [[2.71, -0.05, 0.08], [-0.23, 2.22, 0.04], [0.14, -0.06, 2.79]]}, {"site": "B", "mean": 2.01, "tensor": [[2.42, 0.36, -0.83], [0.33, 2.44, 0.38], [-0.74, 0.37, 1.17]]}, {"site": "O1", "mean": -1.74, "tensor": [[-2.45, 0.43, 0.47], [0.59, -1.53, -0.1], [0.32, -0.05, -1.24]]}, {"site": "O2", "mean": -1.8, "tensor": [[-1.37, -0.14, 0.1], [-0.1, -2.58, -0.1], [0.09, -0.1, -1.46]]}, {"site": "O3", "mean": -1.75, "tensor": [[-1.87, 0.19, 0.19], [0.21, -1.35, 0.01], [0.11, 0.05, -2.02]]}, {"site": "O4", "mean": -1.76, "tensor": [[-1.89, 0.43, 0.37], [0.33, -1.82, -0.25], [0.41, -0.23, -1.56]]}], "infrared_active_frequencies_cm-1": [47, 86, 89, 109, 110, 118, 122, 132, 141, 160, 163, 165, 172, 179, 180, 194, 194, 197, 203, 227, 263, 279, 281, 288, 309, 313, 332, 360, 368, 420, 429, 431, 476, 497, 503, 507, 599, 629, 631, 636, 640, 707, 717, 727, 732, 765, 775, 794, 797, 824, 824, 997, 998, 1005, 1248, 1270, 1323, 1336, 1366, 1408], "permittivity_that_each_adds": [0.0, 0.05, 0.5, 0.04, 0.22, 0.25, 0.65, 0.0, 0.12, 0.34, 0.02, 0.17, 0.35, 0.25, 0.09, 0.01, 0.07, 0.33, 0.18, 0.13, 0.0, 0.13, 0.0, 0.06, 0.0, 0.0, 0.11, 0.02, 0.04, 0.0, 0.0, 0.02, 0.01, 0.03, 0.02, 0.25, 0.1, 0.0, 0.01, 0.01, 0.01, 0.0, 0.04, 0.01, 0.04, 0.02, 0.03, 0.01, 0.02, 0.0, 0.12, 0.0, 0.0, 0.0, 0.07, 0.11, 0.02, 0.04, 0.01, 0.0], "other_optical_frequencies_cm-1": [38, 53, 76, 81, 90, 94, 95, 99, 101, 101, 105, 112, 122, 124, 128, 129, 140, 146, 160, 161, 166, 167, 171, 172, 175, 181, 187, 207, 208, 208, 208, 210, 213, 242, 242, 243, 246, 249, 251, 262, 264, 266, 274, 285, 297, 324, 335, 336, 361, 362, 373, 375, 412, 413, 414, 433, 435, 440, 443, 476, 505, 507, 507, 523, 526, 592, 593, 637, 638, 639, 673, 695, 706, 709, 712, 718, 719, 723, 724, 730, 759, 759, 762, 763, 765, 797, 797, 797, 824, 824, 1005, 1006, 1007, 1007, 1007, 1245, 1257, 1257, 1259, 1271, 1324, 1355, 1362, 1381, 1382], "highest_polar_longitudinal_frequency_cm-1": 1411}, "ground_state": {"method": "r²SCAN", "program": "dft", "energy_above_hull_meV_per_atom": 70, "magnetic_order": "none"}, "notes_on_the_results": {"notes": ["Of the 5.17 that the ions add to the mean permittivity, 0.65 comes from the vibration at 122 cm⁻¹ (kinetic energy 48% Sr, 36% O and 13% Al) and 0.50 from that at 89 cm⁻¹ (45% O, 31% Sr and 24% Al). The polar vibrations' mean frequency, weighted by what each adds and taken over inverse squares, is 153 cm⁻¹.", "The lowest optical vibration's kinetic energy is 48% Sr, 32% O and 16% Al, and the highest one's 69% B and 31% O.", "The structure's symmetry forbids piezoelectricity.", "The remaining notes are on the crystal's structure and ground state.", "The crystal's relaxation moved far from the starting structure.", "Another structure of this formula, one from OQMD in space group Pccn too but with its atoms arranged differently, lies 69 meV per atom below the crystal."]}, "run_times": {"this_property": ["r²SCAN DFPT Γ-point phonons, permittivity and Born charges with their ground state (56 atoms, 12 k-points, further k-points of its own for the field's response): 3.7 min on 16 vCPUs (AMD EPYC)."]}}